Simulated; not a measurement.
{"formula": "La", "space_group": "P6_3/mmc", "property": "relaxed structure and ground state", "method": {"name": "r²SCAN", "program": "dft", "in_general": "The crystal is relaxed with density functional theory in a plane-wave PAW code, using r²SCAN, a meta-GGA functional, with spin. DFT starts from a learned potential's guess (PET-MAD or PET-OMat) where that lies near the starting structure, and from the starting structure too where the guess goes far. A few collinear magnetic orders are tried wherever a moment survives, and the relaxation keeps the starting symmetry unless such an order lowers it. All this is at 0 K, for perfectly ordered crystals, without zero-point energy, spin–orbit coupling, a Hubbard U or long-range dispersion forces."}, "notes": ["Formation energy: 0.000 eV per atom, from double hcp La (space group P6_3/mmc)."], "values": {"volume_Å3_per_atom": 37.26, "density_g_per_cm3": 6.19, "formation_energy_eV_per_atom": 0.0, "cohesive_energy_eV_per_atom": 3.93, "band_gap_eV": 0.0, "magnetic_order": "none"}, "structure": {"cell": {"a": 3.781, "c": 12.035}, "sites": [["La", "2a", 0, 0, 0], ["La", "2c", "1/3", "2/3", 0.25]], "relaxed_in": "r²SCAN", "starting_structure": "a measured one from the Crystallography Open Database", "before_relaxation": {"space_group": "P6_3/mmc", "cell": {"a": 3.77, "c": 12.159}, "sites": [["La", "2a", 0, 0, 0], ["La", "2c", "1/3", "2/3", 0.25]]}}, "measured": ["Measured at an unlisted temperature: a = 3.770 Å and c = 12.159 Å (Wyckoff, Crystal Structures, volume 1, 1963; COD 9008525). The relaxed volume is 0.4% smaller."], "notes_on_the_results": {"notes": ["Relaxed La: space group P6_3/mmc, 4 atoms in the primitive cell, 37.26 Å³ per atom, 6.19 g/cm³", "Neighbours: La1 has 12 La (6 at 3.72 and 6 at 3.78 Å) [cuboctahedron]. La2 has 12 La (6 at 3.72 and 6 at 3.78 Å) [anticuboctahedron].", "Magnetism: no moments. No lower state came from starting with parallel spins.", "Band gap (r²SCAN): none, so it is a metal. The density of states at the Fermi level, averaged over about 0.1 eV, is 1.63 per eV per atom."]}, "run_times": {"this_calculation": ["r²SCAN single point, 3 runs (4 atoms): from 5 s (243 k-points, light settings) to 23 s (243 k-points, spin-polarised, light settings) on 4 vCPUs, summing to 35 s.", "r²SCAN relaxation (4 atoms, 400 k-points, 5 steps): 11 s on 4 vCPUs (AMD EPYC).", "r²SCAN relaxation (4 atoms, 1,800 k-points, 4 steps): 9 s on 16 vCPUs (AMD EPYC).", "r²SCAN single point with band energies (4 atoms, 484 k-points, bands at 152 k-points): 16 s on 4 vCPUs (Intel Xeon).", "Together these used 6.5 vCPU-minutes."]}}